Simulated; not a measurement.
{"step": "cyclo[C(CH(CH2)2)CCHC(CH3)(O)CCH]* → cyclo[C(CH(CH)(CH2))CCHC(CH3)(O)CCH]* + H*", "face": "Ru(10-15)", "about": "Part of a network of reactions for the thermal atomic layer deposition of Ru on itself. The slab was cut from the crystal at rev-vdW-DF2's lattice (a = 2.711, c = 4.276 Å), and is 7.2 Å thick, with its lowest 50% of atoms held. It has narrow (0001) terraces, between steps of both close-packed sorts. In rev-vdW-DF2's tests of this slab with Cl, CO and an adatom, a finer k-mesh than the energies' moved an energy of adsorption by up to 0.01 eV (0.6%), a wider cell (where the site was the same) by 0.01 eV (0.6%), and more held layers by 0.13 eV (7.0%), where the percentages are of those energies' mean size.", "method": "Plane-wave PAW DFT in our DFT code. rev-vdW-DF2 made the structures and vibrations, from starts that learned potentials proposed, and r²SCAN+rVV10, optB88-vdW and RPBE are single points on those structures. optB88-vdW is close kin to rev-vdW-DF2, so their agreement shows little, and RPBE has no dispersion, so it binds large fragments too weakly. A star marks what is adsorbed. Each fragment is alone in its cell on a clean face, where a film that grows is crowded and rough. Energies are electronic, with no zero-point energy unless they say so. The slab is Ru100, with its lowest 50 atoms held, in a cell of 1.69 nm² by 25 Å, with a dipole correction. Its k-mesh is 2×2 shifted for structures and 2×2 shifted for energies, which are extrapolated from a Gaussian smearing of 0.2 eV. Each energy had a search for lower electronic states. rev-vdW-DF2's also tested for a magnet, and the other methods have spin only where it found one. Wavenumbers are with the slab held still, so by the reduced mass the stretch of a bond to one of its atoms is too low, by up to about half where that atom is much the lighter. Reactants and products are each at their lowest found, and apart, from runs that aren't among those timed here. Atoms count as bonded within 1.22 times the sum of their covalent radii plus 0.1 Å, and hollows of different stacking aren't told apart.", "search": "The learned potential PET-MAD began 18 scans and 40 guesses with the bonds half made, and refined the lowest, which it also tried at 24 other places. Another learned potential climbed from 32 copies of the lowest tops. DFT tried 1 of the lowest paths, and a lower one may exist. Moves between sites and conformers are taken to be faster than the step. One calculator jumped between all these structures, which is the likely cause of any warning on its trajectory's energy.", "known_errors": ["Against 15 barriers of small molecules on Ru, Rh, Ir and NiAl, derived from measurements (three are those of functionals that match molecular beams, one of them RPBE), the mean absolute error was 0.41 eV (46% of the mean size) in rev-vdW-DF2, 0.50 (55%) in r²SCAN+rVV10, 0.35 (39%) in optB88-vdW and 0.16 (18%) in RPBE. On average rev-vdW-DF2 put the 7 from the gas 0.56 eV (77%) too low, the 5 splittings on the surface 0.29 eV (31%) too low and the 3 recombinations 0.28 eV (22%) too high. In rev-vdW-DF2, 29 differences between them of over 0.2 eV (0.87 on average) were 58% off, and 86% had the right sign. So rev-vdW-DF2 missed our pass mark (0.2 eV and 25%, with differences under 50% off and 85% right in sign). RPBE met it. Trends between faces are barely tested. No measured case had a halogen, a precursor or a large ligand, or was on Mo or a silicide.", "A random 162 steps were searched again on PET-MAD alone, about three times as hard and from another seed. In rev-vdW-DF2 its top was over 0.1 eV lower (about 14% of a typical barrier) in 24, and that much higher in 11. Only 10 of the lower ones were converged saddles that lead to the products, and those were at most 0.5 eV lower.", "As a test of the program alone, VASP made r²SCAN+rVV10 single points on the same structures for 1099 steps of smaller fragments without spin. Its barriers differed from our DFT code's by a mean 0.004 eV (0.6% of their mean size), and by at most 0.03."], "outcome": "The top is a saddle that was converged on DFT's forces, with a negative curvature along its mode. DFT relaxations from its two sides gave the structures before and after it. Those could stop at 0.05 eV/Å, so either may be a shelf and no true minimum.", "top_above_the_reactants_eV": {"rev-vdW-DF2": 0.47, "r²SCAN+rVV10": 0.5, "optB88-vdW": 0.49, "RPBE": 0.46, "range": "0.04 eV, 8% of their mean size (0.03 eV without RPBE)"}, "reaction_energy_eV": {"rev-vdW-DF2": -0.39, "r²SCAN+rVV10": -0.43, "optB88-vdW": -0.37, "RPBE": -0.38, "range": "0.06 eV, 15% of their mean size (0.06 eV without RPBE)", "signs": "agree"}, "rates": {"about": "By transition-state theory, at kT/h over the highest in free energy of the top and the two sides, with no tunnelling, diffusion or count of equivalent paths. Where two fragments meet, a constant is per site, and is to be multiplied by both coverages. The adsorbate's atoms vibrate harmonically on a rigid slab, with imaginary modes and those under 50 cm⁻¹ raised to that, which understates the entropy of what is loosely bound.", "°C": [200, 300, 400], "forward": {"rev-vdW-DF2_zero_point_change_to_the_top_eV": -0.1, "rev-vdW-DF2_prefactor_over_the_top_at_300_°C_per_s": "5.6e+12", "log10_rate_constant_per_s": {"rev-vdW-DF2": [8.8, 9.5, 10.0], "r²SCAN+rVV10": [8.4, 9.2, 9.8], "optB88-vdW": [8.6, 9.3, 9.9], "RPBE": [8.9, 9.6, 10.1], "range": [0.5, 0.4, 0.3], "range_without_RPBE": [0.4, 0.3, 0.2]}}, "backward": {"rev-vdW-DF2_zero_point_change_to_the_top_eV": 0.0, "rev-vdW-DF2_prefactor_over_the_top_at_300_°C_per_s": "7.9e+12", "log10_rate_constant_per_s": {"rev-vdW-DF2": [3.8, 5.4, 6.5], "r²SCAN+rVV10": [2.9, 4.7, 5.9], "optB88-vdW": [3.7, 5.4, 6.5], "RPBE": [3.9, 5.5, 6.6], "range": [1.0, 0.8, 0.7], "range_without_RPBE": [0.9, 0.7, 0.6]}}}, "in_rev-vdW-DF2": {"apart": {"cyclo[C(CH(CH2)2)CCHC(CH3)(O)CCH]*": "C to 2 Ru (×4); C to 1 Ru (×3); O to 2 Ru", "cyclo[C(CH(CH)(CH2))CCHC(CH3)(O)CCH]*": "C to 2 Ru (×4); C to 1 Ru (×3); O to 2 Ru", "H*": "H to 2 Ru"}, "along_the_path": {"before": {"eV_against_the_top_on_the_structures_mesh": -0.46, "parting_C6–H8_Å": 1.12, "bonded": "C to 2 Ru (×4); C to 1 Ru (×3); O to 2 Ru"}, "top": {"eV_against_the_top_on_the_structures_mesh": 0.0, "parting_C6–H8_Å": 1.61, "bonded": "C to 2 Ru (×4); H to 1 Ru; C to 1 Ru (×3); O to 2 Ru"}, "after": {"eV_against_the_top_on_the_structures_mesh": -0.65, "parting_C6–H8_Å": 3.05, "bonded": "C to 2 Ru (×4); H to 2 Ru; C to 1 Ru (×3); O to 2 Ru"}}, "at_the_top": {"bonds_to_the_slab_Å": {"C1–Ru(s)": [2.18, 2.48], "C6–Ru(s)": [2.07, 2.12], "H8–Ru(s)": [1.66], "C9–Ru(s)": [2.17], "C10–Ru(s)": [2.08, 2.19], "C11–Ru(s)": [2.16], "O18–Ru(s)": [2.05, 2.15], "C19–Ru(s)": [2.1, 2.14], "C20–Ru(s)": [2.46]}, "own_bonds_Å": {"C1–C4": 1.56, "C4–C6": 1.54, "C4–C9": 1.52, "C9–C10": 1.47, "C10–C11": 1.43, "C11–C13": 1.54, "C13–C14": 1.53, "C13–O18": 1.45, "C13–C19": 1.54, "C9–C20": 1.43, "C19–C20": 1.47}, "bader_charge_e": -1.73, "bader_charges_e": {"C1": -0.25, "C4": 0.08, "C6": -0.29, "C9": -0.12, "C10": -0.24, "C11": -0.14, "C13": 0.47, "C14": 0.02, "O18": -0.96, "C19": -0.31, "C20": -0.1}, "work_function_eV": {"clean": 4.87, "with_it": 4.41}, "d_band_centre_of_the_bonded_atoms_when_clean_eV": -1.45, "largest_move_of_a_slab_atom_Å": 0.25, "wavenumbers_cm-1": "876i 133 171 175 197 243 251 268 298 317 366 382 400 434 444 466 492 509 534 552 575 576 594 619 642 716 746 770 798 833 871 896 912 920 931 1029 1032 1039 1055 1074 1106 1116 1141 1160 1191 1234 1253 1312 1332 1340 1348 1422 1427 1816 2647 2838 2931 2939 2942 2949 2975 3004 3015", "structure_Å": "C1 0.00 0.00 1.56; H2 -0.01 -0.82 2.29; H3 1.09 0.19 1.34; C4 -0.72 1.28 2.09; H5 -0.59 1.40 3.19; C6 -2.15 0.93 1.65; H7 -2.71 0.28 2.34; H8 -3.29 2.05 1.84; C9 -0.33 2.55 1.35; C10 -1.47 3.46 1.14; C11 -1.28 4.86 1.27; H12 -2.06 5.50 1.72; C13 0.14 5.44 1.36; C14 0.55 5.73 2.80; H15 1.55 6.20 2.82; H16 -0.17 6.41 3.27; H17 0.60 4.80 3.38; O18 0.06 6.71 0.67; C19 1.14 4.49 0.67; C20 0.95 3.08 1.03; H21 1.84 2.44 1.17; Ru(s) 0.88 -0.36 -0.74; Ru(s) -1.56 -0.27 0.06; Ru(s) -2.93 2.30 0.23; Ru(s) -0.40 2.04 -0.76; Ru(s) -1.74 4.44 -0.80; Ru(s) -0.43 6.66 -1.42; Ru(s) 1.63 7.75 -0.15; Ru(s) 0.88 4.26 -1.44; Ru(s) 2.89 5.32 -0.15"}}, "notes": ["Whatever has over nine atoms other than H is in a wider cell than the rest. Each energy is taken against its own cell's clean slab."], "run_times": ["a search for a fragment's poses with the learned potential PET-MAD (121 atoms): 1,020 s on 16 vCPUs (AMD EPYC).", "a search for a step's saddles with the learned potential PET-MAD (121 atoms): 1,065 s on 16 vCPUs (AMD EPYC).", "rev-vdW-DF2 search for a saddle and its ends in our DFT code, with the learned potential PET-MAD choosing the steps (121 atoms): 1,296 s on 16 vCPUs (AMD EPYC).", "rev-vdW-DF2 relaxation of a slab in our DFT code (100 atoms): 60 s on 16 vCPUs (AMD EPYC).", "rev-vdW-DF2 single point on a slab in our DFT code, with a search for lower electronic states, 3 runs (100 to 121 atoms): 44 to 1,638 s each on 16 vCPUs (AMD EPYC, Intel Xeon).", "r²SCAN+rVV10 single point on a slab in our DFT code, with a search for lower electronic states, 2 runs (100 to 121 atoms): 226 to 328 s each on 16 vCPUs (AMD EPYC).", "optB88-vdW single point on a slab in our DFT code, with a search for lower electronic states, 2 runs (100 to 121 atoms): 54 to 112 s each on 16 vCPUs (AMD EPYC).", "RPBE single point on a slab in our DFT code, with a search for lower electronic states, 2 runs (100 to 121 atoms): 59 to 117 s each on 16 vCPUs (Intel Xeon).", "searches for saddles and their ends with a learned potential, and not DFT (121 atoms): 21 s on one shared H100.", "rev-vdW-DF2 force constants of an adsorbate by finite differences in our DFT code, 4 runs (121 atoms): 1,191 to 2,721 s each on 16 vCPUs (AMD EPYC, Intel Xeon)."]}